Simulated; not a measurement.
{"formula": "Pb2Nb2O3(SeO3)4", "space_group": "C2/c", "property": "relaxed structure and ground state", "method": {"name": "vdW-DF3-opt2", "program": "VASP 6.6.1", "in_general": "The crystal is relaxed with density functional theory in VASP, a plane-wave PAW code, using vdW-DF3-opt2, a nonlocal van der Waals functional, with spin. DFT starts from a learned potential's guess (PET-MAD or PET-OMat) where that lies near the starting structure, and from the starting structure too where the guess goes far. A few collinear magnetic orders are tried wherever a moment survives, and the relaxation keeps the starting symmetry unless such an order lowers it. All this is at 0 K, for perfectly ordered crystals, without zero-point energy, spin–orbit coupling or a Hubbard U. VASP gives the energies, forces and stresses, and our own optimiser moves the atoms and the cell, with the stress corrected for the finite cutoff.", "caveats": ["Spin–orbit coupling, which is left out, may narrow this gap. In our tests on 186 insulators with lead, pooled over methods from PBE and r²SCAN to hybrids and G₀W₀, it took 0.3 eV off the gap in the median, and up to 1.4."]}, "structure": {"cell": {"a": 26.696, "b": 7.014, "c": 7.677, "beta": 93.97}, "sites": [["Pb", "8f", 0.203, 0.1147, 0.3107], ["Nb", "8f", 0.0712, 0.4915, 0.238], ["Se", "8f", 0.0786, 0.0672, 0.513], ["Se", "8f", 0.188, 0.3902, 0.9388], ["O", "4e", 0, 0.4933, 0.25], ["O", "8f", 0.0735, 0.2258, 0.6898], ["O", "8f", 0.0752, 0.2181, 0.3302], ["O", "8f", 0.0761, 0.4274, 0.0098], ["O", "8f", 0.1402, 0.0119, 0.5298], ["O", "8f", 0.1487, 0.4938, 0.2792], ["O", "8f", 0.2178, 0.2321, 0.8124], ["O", "8f", 0.2334, 0.4346, 0.4537]], "relaxed_in": "vdW-DF3-opt2", "starting_structure": "a measured one from the Crystallography Open Database", "before_relaxation": {"space_group": "C2/c", "cell": {"a": 26.493, "b": 7.001, "c": 7.686, "beta": 94.5}, "sites": [["Pb", "8f", 0.2024, 0.1119, 0.3125], ["Nb", "8f", 0.071, 0.4913, 0.2371], ["Se", "8f", 0.0787, 0.0733, 0.5139], ["Se", "8f", 0.1888, 0.391, 0.938], ["O", "4e", 0, 0.4969, 0.25], ["O", "8f", 0.074, 0.2281, 0.6875], ["O", "8f", 0.0751, 0.2215, 0.3364], ["O", "8f", 0.0747, 0.4265, 0.0152], ["O", "8f", 0.1396, 0.0171, 0.532], ["O", "8f", 0.1481, 0.4935, 0.2856], ["O", "8f", 0.2171, 0.2339, 0.8131], ["O", "8f", 0.2345, 0.4374, 0.4517]]}}, "values": {"volume_Å3_per_atom": 15.59, "density_g_per_cm3": 5.36, "formation_energy_eV_per_atom": -1.585, "band_gap_eV": 2.67, "least_direct_gap_eV": 2.67, "magnetic_order": "none"}, "measured": ["Measured at an unlisted temperature: a = 26.493 Å, b = 7.001 Å, c = 7.686 Å and β = 94.50° (Li et al., Inorganic Chemistry, 2010; COD 4315915). The relaxed volume is 0.9% larger. In the measured cell, the relaxed fractional coordinates put every atom within 0.06 Å of its measured place."], "notes_on_the_results": {"notes": ["Relaxed Pb₂Nb₂O₃(SeO₃)₄: space group C2/c, 46 atoms in the primitive cell, 15.59 Å³ per atom, 5.36 g/cm³", "Neighbours: Pb has 8 O at 2.42 to 3.03 Å [1 more O at 3.50 Å]. Nb has 6 O at 1.82 to 2.16 Å [NbO₆ octahedron, uneven bonds, angles 82 to 101°]. Se1 and Se2 have 3 O at 1.69 to 1.77 Å [SeO₃ trigonal pyramid]. O1 has 2 Nb at 1.91 Å (179° apart). O2, O3 and O6 have 1 Se at 1.76 to 1.77 Å and 1 Nb at 2.02 to 2.07 Å (Se–O–Nb 131 to 147°). O4 has 2 Nb at 1.82 and 2.16 Å (149° apart). O5 and O7 have 1 Se at 1.69 to 1.71 Å and 2 Pb at 2.46 to 2.78 Å. O8 has 1 Se at 1.73 Å and 3 Pb (1 at 2.42, 1 at 2.60 and 1 at 3.01 Å). The shortest Nb–Nb distance is 3.82 Å.", "Formation energy: −1.585 eV per atom, from fcc Pb (space group Fm-3m), bcc Nb (space group Im-3m), trigonal Se (space group P3_121) and O₂ molecules.", "Magnetism: no moments survive from a start with parallel spins.", "Band gap (vdW-DF3-opt2): 2.67 eV, direct, at a point near k = (0.67, 0.44, 0). The valence bands are as high at a point near k = (0.47, 0.42, −0.14), to within 0.01 eV. Spin–orbit coupling, which is left out, may narrow this gap. In our tests on 186 insulators with lead, pooled over methods from PBE and r²SCAN to hybrids and G₀W₀, it took 0.3 eV off the gap in the median, and up to 1.4. Here k is in the reciprocal axes of the conventional cell."]}, "run_times": {"this_calculation": ["The learned potential PET-MAD, first guess at the structure, which DFT may not use (46 atoms): 17 s on 4 vCPUs (AMD EPYC).", "VASP, vdW-DF3-opt2 single point, 2 runs (46 atoms): 4.8 min (9 k-points, spin-polarised, light settings) and 9.1 min (36 k-points) on 32 vCPUs (Intel Xeon).", "The learned potential PET-OMat, finite-difference Hessian to precondition DFT's relaxation (46 atoms): 14 s on 4 vCPUs (Intel Xeon).", "VASP, vdW-DF3-opt2 relaxation (46 atoms, 9 k-points, 5 steps): 15 min on 32 vCPUs (AMD EPYC).", "VASP, vdW-DF3-opt2 single point with band energies (46 atoms, 15 k-points, bands at 93 k-points): 30 min on 32 vCPUs (Intel Xeon).", "Together these used 31 vCPU-hours."]}}